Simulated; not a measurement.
{"formula": "Ga2TiO5", "space_group": "P2_1", "property": "large polarons", "method": {"name": "r²SCAN, by Fröhlich's model and Feynman's solution of it, from the band masses, the Born charges and the vibrations at Γ", "program": "dft", "known_error": "In our tests on six simple semiconductors and halides, the electrons' coupling lay within 20% of the value that follows from measurements in five (listed by Devreese, arXiv:cond-mat/0004497) and was half of it in CuCl (whose measured phonon we took from memory), and holes, edges of d or f bands and compounds of Pb, Bi or Po weren't tested."}, "notes": ["Masses are in electron masses, at the polar phonons' energy from each band edge, and α is the Fröhlich coupling. The model leaves out short-range forces, which can trap a carrier whatever its α.", "The remaining notes are on the crystal's structure and ground state.", "In a wide-gap oxide of Ti, V, Nb, Ta, Mo or W, the gap in r²SCAN is typically 0 to 15% below the measured edge of absorption, by our tests."], "caution": "Some of these results are doubtful; see the notes after them.", "values": {"electron_frohlich_coupling": 3.87, "electron_polaron_binding_meV": 309, "electron_polaron_mass_m_e": 7.6, "hole_frohlich_coupling": 3.55, "hole_polaron_binding_meV": 283, "hole_polaron_mass_m_e": 5.9, "mean_longitudinal_polar_phonon_meV": 75}, "structure": {"cell": {"a": 5.217, "b": 9.892, "c": 7.319, "beta": 110.52}, "sites": [["Ga", "2a", 0.1212, 0, 0.4047], ["Ga", "2a", 0.223, 0.3113, 0.9298], ["Ga", "2a", 0.223, 0.6852, 0.9313], ["Ga", "2a", 0.2285, 0.6831, 0.4321], ["Ti", "2a", 0.1407, 0.9992, 0.9091], ["Ti", "2a", 0.2408, 0.3109, 0.4349], ["O", "2a", 0.0151, 0.4988, 0.3729], ["O", "2a", 0.0124, 0.5014, 0.8841], ["O", "2a", 0.1115, 0.683, 0.1555], ["O", "2a", 0.1316, 0.3336, 0.6558], ["O", "2a", 0.1237, 0.3224, 0.1577], ["O", "2a", 0.1131, 0.6744, 0.6511], ["O", "2a", 0.3988, 0.1346, 0.4788], ["O", "2a", 0.4067, 0.1308, 0.9737], ["O", "2a", 0.4027, 0.8662, 0.972], ["O", "2a", 0.4024, 0.865, 0.4802]], "relaxed_in": "r²SCAN", "starting_structure": "a calculated one from the Materials Project"}, "ground_state": {"method": "r²SCAN", "program": "dft", "energy_above_hull_meV_per_atom": 40, "magnetic_order": "none"}, "notes_on_the_results": {"notes": ["ε∞ is 4.32 and ε₀ is 18.4, and 1/ε∞ − 1/ε₀, as a mean over directions, is 0.174. The longitudinal polar modes that screen most lie between 39 and 106 meV.", "Electrons, at Γ: the conductivity mass is 3.0, and α uses ⟨√m⟩² = 2.6. Summed over the polar modes, α is 3.87, and with a mean phonon of 76 meV the length √(ħ/2mω) is 4.4 Å. The polaron is bound by 309 meV, and its mass is 7.6. So heavy a carrier, with so short a length, may really be a small polaron, which this model doesn't describe.", "Holes, at Γ: the conductivity mass is 2.4, and α uses ⟨√m⟩² = 2.2. Summed over the polar modes, α is 3.55, and with a mean phonon of 76 meV the length √(ħ/2mω) is 4.7 Å. The polaron is bound by 283 meV, and its mass is 5.9. With the band's anisotropy, the coupling adds to the polaron's mass, to first order, as α = 3.99 would in a round band. By direction and band, the masses run from about 1.3 to 4.2 or more, so one mass stands for them only roughly. So heavy a carrier, with so short a length, may really be a small polaron, which this model doesn't describe.", "Each band within 0.12 eV of an edge is calculated out to 0.4 Å⁻¹ from it, and interpolated smoothly between the calculated directions. The conductivity mass is from the carriers' mean squared speed in those bands, by Boltzmann's weights. Their kT is set to two fifths of the phonons' energy, so that a parabolic band's current would be carried at that energy.", "For the coupling and the range of masses, a band is taken as a parabola in each direction, which understates α and the polaron's mass where it flattens further out. Where it doesn't reach the phonons' energy, the parabola is fitted where it comes nearest to that, and is rough. In the coupling, a split-off band counts by its Boltzmann factor at 300 K, or is left out if it's over 0.04 eV away and flat in some direction. A polaron's mass is the conductivity mass times the factor that Feynman's whole solution gives for the ellipsoid that best fits its band."]}, "run_times": {"this_property": ["r²SCAN DFPT Γ-point phonons, permittivity and Born charges with their ground state (32 atoms, 36 k-points, further k-points of its own for the field's response): 4.3 min on 16 vCPUs (Intel Xeon).", "r²SCAN single point with band energies, 4 runs (32 atoms, 36 k-points): from 11 s (bands at 10 k-points) to 58 s (bands at 105 k-points) on 16 vCPUs (Intel Xeon), summing to 1.8 min.", "Together these used 98 vCPU-minutes."]}}